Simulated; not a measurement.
{"step": "HCOOH* → HCO* + OH*", "covered_by": "cymene*, 1 in the cell, or 0.6 a nm²", "abbreviations": {"cymene": "p-cymene, C10H14"}, "face": "Ru(0001)", "about": "Part of a network of reactions for the thermal atomic layer deposition of Ru on itself. The slab was cut from the crystal at rev-vdW-DF2's lattice (a = 2.711, c = 4.276 Å), and is 6.4 Å thick, with its lowest 50% of atoms held. In rev-vdW-DF2's tests of this slab with Cl, CO and an adatom, a finer k-mesh than the energies' moved an energy of adsorption by up to 0.01 eV (0.5%), a wider cell (where the site was the same) by 0.01 eV (0.6%), and more held layers by 0.07 eV (3.3%), where the percentages are of those energies' mean size.", "method": "Plane-wave PAW DFT in our DFT code. rev-vdW-DF2 made the structures and vibrations, from starts that learned potentials proposed, and r²SCAN+rVV10, optB88-vdW and RPBE are single points on those structures. optB88-vdW is close kin to rev-vdW-DF2, so their agreement shows little. RPBE has no dispersion, so it binds large fragments too weakly, to the slab and to each other. A star marks what is adsorbed. Energies are electronic, with no zero-point energy unless they say so. PET-MAD ran with D3 dispersion. The slab is Ru100, with its lowest 50 atoms held, in a cell of 1.59 nm² by 25 Å, with a dipole correction. Its k-mesh is 2×2 shifted for structures and 3×3 shifted for energies, which are extrapolated from a Gaussian smearing of 0.2 eV. Each energy had a search for lower electronic states. rev-vdW-DF2's also tested for a magnet, and the other methods have spin only where it found one. In a bond or a structure the slab's atoms are marked (s) and the layer's (l), and z is from the slab's highest atom under the layer alone. Atoms count as bonded within 1.22 times the sum of their covalent radii plus 0.1 Å, and hollows of different stacking aren't told apart. Wavenumbers are with the slab held still, so by the reduced mass the stretch of a bond to one of its atoms is too low, by up to about half where that atom is much the lighter. The layer is held still too, so the stretch of a heavy atom's bond to one of its light atoms can be several times too low. The layer's copies are spectators, and whatever the equation names is added to them. Every structure has that same count, which stay whole on the slab but are arranged anew, and its energy is taken against the layer alone, as its own search arranged it, which needn't be the lowest way. What is added can squeeze the spectators into the rest of a small cell, which can cost more than on a wide face at this coverage. Only a metal atom that is added, bare or in a complex, may bond to spectators, and not if one of its ligands is their like. Any other bond to one counts as another species, and so as another step. Whether such a layer would form, or last at a process's temperature, isn't tested here. Each reactant and product is at its lowest found, in a cell of its own with the whole layer.", "the_layer_alone_in_rev-vdW-DF2": {"copies_by_their_bonds": {"C to 1 Ru (×5); H to 1 Ru": 1}}, "search": "The learned potential PET-MAD began 18 scans and 40 guesses with the bonds half made, tried tops in 64 further arrangements of the spectators, and refined the lowest. DFT tried 3 of its lowest paths, and a lower one may exist. Moves between sites, of the spectators too, are taken to be faster than the step.", "known_errors": ["Against 15 barriers of small molecules on Ru, Rh, Ir and NiAl, derived from measurements (three are those of functionals that match molecular beams, one of them RPBE), the mean absolute error was 0.41 eV (46% of the mean size) in rev-vdW-DF2, 0.50 (55%) in r²SCAN+rVV10, 0.35 (39%) in optB88-vdW and 0.16 (18%) in RPBE. On average rev-vdW-DF2 put the 7 from the gas 0.56 eV (77%) too low, the 5 splittings on the surface 0.29 eV (31%) too low and the 3 recombinations 0.28 eV (22%) too high. In rev-vdW-DF2, 29 differences between them of over 0.2 eV (0.87 on average) were 58% off, and 86% had the right sign. So rev-vdW-DF2 missed our pass mark (0.2 eV and 25%, with differences under 50% off and 85% right in sign). RPBE met it. Trends between faces are barely tested. No measured case had a halogen, a precursor or a large ligand, or was on Mo or a silicide.", "That check is of clean faces. Among spectators only two values were checked, water's binding among O on Ru and CO's barrier to burning among O on Rh (with 0.44 of a layer, against the measured 0.5), and the mean absolute error was 0.18 eV (20% of the mean size) in rev-vdW-DF2, 0.33 (37%) in r²SCAN+rVV10, 0.18 (21%) in optB88-vdW and 0.27 (30%) in RPBE. These are too few for a pass.", "A lower arrangement may exist. A fragment that is no step's reactant has seldom had such a start.", "Of 161 random states and tops on covered faces, a search twice as long from another seed found one lower by over 0.1 eV for 29 (18%), by 1.12 eV at most, and only a higher one for 25. It found one for 1 of the 2 that had none.", "In 14 random cases with no spin in the narrower cells, VASP's r²SCAN+rVV10 gave the saddles' heights over their two ends within 0.008 eV of this program's on average (1.0% of their mean size), and 0.04 eV at worst."], "outcome": "The top is a saddle that was converged on DFT's forces, with a negative curvature along its mode. DFT relaxations from its two sides gave the structures before and after it. Those could stop at 0.05 eV/Å, so either may be a shelf and no true minimum.", "top_above_the_reactants_eV": {"covered": {"rev-vdW-DF2": 0.27, "r²SCAN+rVV10": 0.25, "optB88-vdW": 0.25, "RPBE": 0.59, "range": "0.34 eV, 100% of their mean size (0.02 eV without RPBE)"}, "clean": {"rev-vdW-DF2": 0.26, "r²SCAN+rVV10": 0.23, "optB88-vdW": 0.25, "RPBE": 0.57}}, "top_above_the_free_molecule_eV": {"covered": {"rev-vdW-DF2": -0.51, "r²SCAN+rVV10": -0.72, "optB88-vdW": -0.57, "RPBE": 0.52, "range": "1.24 eV, 214% of their mean size (0.21 eV without RPBE)", "signs": "differ, but only by RPBE's"}, "clean": {"rev-vdW-DF2": -0.58, "r²SCAN+rVV10": -0.79, "optB88-vdW": -0.61, "RPBE": 0.38}}, "top_above_the_products_eV": {"covered": {"rev-vdW-DF2": 0.73, "r²SCAN+rVV10": 0.8, "optB88-vdW": 0.71, "RPBE": 0.76, "range": "0.09 eV, 12% of their mean size (0.09 eV without RPBE)"}, "clean": {"rev-vdW-DF2": 0.77, "r²SCAN+rVV10": 0.88, "optB88-vdW": 0.71, "RPBE": 0.62}}, "reaction_energy_eV": {"covered": {"rev-vdW-DF2": -0.46, "r²SCAN+rVV10": -0.55, "optB88-vdW": -0.46, "RPBE": -0.17, "range": "0.38 eV, 93% of their mean size (0.09 eV without RPBE)", "signs": "agree"}, "clean": {"rev-vdW-DF2": -0.51, "r²SCAN+rVV10": -0.65, "optB88-vdW": -0.46, "RPBE": -0.05}}, "rise_of_the_top_from_the_clean_face_eV": {"rev-vdW-DF2": 0.06, "r²SCAN+rVV10": 0.07, "optB88-vdW": 0.03, "RPBE": 0.14, "range": "0.11 eV, of values near zero (0.04 eV without RPBE)", "signs": "too near zero to tell"}, "rates": {"about": "By transition-state theory, at kT/h over the highest in free energy of the top and the two sides, with no tunnelling, diffusion or count of equivalent paths. Where two fragments meet, a constant is per site, and is to be multiplied by both coverages. The adsorbate's atoms vibrate harmonically on a rigid slab, with imaginary modes and those under 50 cm⁻¹ raised to that, which understates the entropy of what is loosely bound. They leave out the layer's own vibrations and the entropy of its arrangements.", "°C": [200, 300, 400], "forward": {"rev-vdW-DF2_zero_point_change_to_the_top_eV": -0.05, "rev-vdW-DF2_prefactor_over_the_top_at_300_°C_per_s": "7.8e+11", "log10_rate_constant_per_s": {"rev-vdW-DF2": [9.5, 10.0, 10.3], "r²SCAN+rVV10": [9.8, 10.2, 10.5], "optB88-vdW": [9.7, 10.1, 10.4], "RPBE": [6.1, 7.2, 7.9], "range": [3.7, 3.0, 2.6], "range_without_RPBE": [0.3, 0.2, 0.2]}}, "backward": {"rev-vdW-DF2_zero_point_change_to_the_top_eV": 0.02, "rev-vdW-DF2_prefactor_over_the_top_at_300_°C_per_s": "1.7e+12", "log10_rate_constant_per_s": {"rev-vdW-DF2": [4.3, 5.7, 6.6], "r²SCAN+rVV10": [3.5, 5.0, 6.1], "optB88-vdW": [4.4, 5.8, 6.7], "RPBE": [3.9, 5.4, 6.4], "range": [0.9, 0.8, 0.6], "range_without_RPBE": [0.9, 0.8, 0.6]}}, "from_the_gas": {"about": "Of an ideal gas that is trapped at every collision, and then either leaves or takes this step, on 15 sites a nm². It assumes a free way to where the path begins, which may be a ready hole in the layer, so the real chance may be orders of magnitude lower.", "collisions_per_site_and_s_at_10_Pa": [12000.0, 11000.0, 10000.0], "log10_chance_per_collision_if_the_way_in_is_free": {"rev-vdW-DF2": [-0.1, -0.3, -0.7], "r²SCAN+rVV10": [0.0, 0.0, 0.0], "optB88-vdW": [0.0, -0.1, -0.4], "RPBE": [-10.1, -9.1, -8.4], "range": [10.1, 9.1, 8.4], "range_without_RPBE": [0.1, 0.3, 0.7]}}}, "in_rev-vdW-DF2": {"apart": {"HCOOH*": "O to 1 Ru", "HCO*": "C to 1 Ru; O to 1 Ru", "OH*": "O to 2 Ru"}, "along_the_path": {"before": {"eV_against_the_top_on_the_structures_mesh": -0.14, "parting_C2–O4_Å": 1.52, "bonded": "O to 1 Ru (×2); C to 1 Ru"}, "top": {"eV_against_the_top_on_the_structures_mesh": 0.0, "parting_C2–O4_Å": 1.93, "bonded": "O to 1 Ru (×2); C to 1 Ru"}, "after": {"eV_against_the_top_on_the_structures_mesh": -0.64, "parting_C2–O4_Å": 4.06, "bonded": "O to 1 Ru; C to 1 Ru; O to 3 Ru"}}, "at_the_top": {"bonds_to_the_slab_Å": {"O1–Ru(s)": [2.11], "C2–Ru(s)": [2.09], "O4–Ru(s)": [2.08]}, "own_bonds_Å": {"O1–C2": 1.29, "C2–H3": 1.11, "O4–H5": 0.98}, "bader_charge_e": -0.8, "bader_charges_e": {"O1": -1.08, "C2": 0.68, "H3": 0.04, "O4": -0.98, "H5": 0.53}, "work_function_eV": {"the_layer_alone": 4.25, "with_it": 4.21}, "wavenumbers_cm-1": "285i 128 173 203 362 380 403 499 649 757 923 1186 1256 2856 3593", "to_the_nearest_spectators_Å": ["O4–H(l) 2.19"], "structure_Å": "O1 0.00 0.00 1.98; C2 1.22 0.39 1.89; H3 1.83 0.33 2.82; O4 1.02 2.31 2.01; H5 0.13 2.36 2.42; Ru(s) -0.56 0.16 -0.05; Ru(s) 2.11 0.20 0.00; Ru(s) 0.81 2.57 -0.04; H(l) 3.20 2.49 2.16"}}, "notes": ["Some of the clean face's values are from a cell of another width."], "doubts": ["The barrier to getting through the layer from the gas has no estimate here, and may be what limits this step.", "Some of these results are doubtful; see the notes after them."], "notes_on_the_results": {"doubts": ["In rev-vdW-DF2 2 of 4 starts of HCO* didn't stay as they were. The lowest of those became CO* + H*, 1.12 eV below the given state, which may be short-lived.", "In rev-vdW-DF2 2 of 5 starts of HCO* on the clean face didn't stay as they were. The lowest of those became CO* + H*, 1.00 eV below the given state, which may be short-lived."]}, "run_times": ["a search for a fragment's layers with the learned potential PET-MAD (244 atoms): 3,726 s on 16 vCPUs (AMD EPYC).", "anneals by molecular dynamics, and relaxations with a learned potential, and not DFT (124 atoms): 136 s on one shared H100.", "relaxations with a learned potential, and not DFT (124 atoms): 2 s on one shared H100.", "rev-vdW-DF2 relaxation of a slab in our DFT code, 5 runs (124 atoms): 252 to 509 s each on 16 vCPUs (AMD EPYC).", "a run of our DFT code that needed more memory (124 atoms): 637 s on 16 vCPUs (AMD EPYC).", "rev-vdW-DF2 single point on a slab in our DFT code, with a search for lower electronic states (124 atoms): 344 s on 32 vCPUs (AMD EPYC).", "a search for a fragment's poses with the learned potential PET-MAD (105 atoms): 618 s on 16 vCPUs (AMD EPYC).", "a search for a step's saddles with the learned potential PET-MAD, 2 runs (105 to 129 atoms): 1,603 to 2,114 s each on 16 vCPUs (AMD EPYC).", "a search for a fragment's poses among spectators with the learned potential PET-MAD (129 atoms): 466 s on 16 vCPUs (Intel Xeon).", "rev-vdW-DF2 search for a saddle and its ends in our DFT code, with the learned potential PET-MAD choosing the steps (129 atoms): 1,962 s on 16 vCPUs (AMD EPYC).", "r²SCAN+rVV10 single point on a slab in our DFT code, with a search for lower electronic states, 2 runs (124 to 129 atoms): 345 to 979 s each on 16 vCPUs (AMD EPYC, Intel Xeon).", "optB88-vdW single point on a slab in our DFT code, with a search for lower electronic states, 2 runs (124 to 129 atoms): 95 to 129 s each on 16 vCPUs (AMD EPYC).", "RPBE single point on a slab in our DFT code, with a search for lower electronic states, 2 runs (124 to 129 atoms): 77 to 218 s each on 16 vCPUs (AMD EPYC, Intel Xeon).", "rev-vdW-DF2 single point on a slab in our DFT code, with a search for lower electronic states, 2 runs (124 to 129 atoms): 85 to 962 s each on 16 vCPUs (AMD EPYC, Intel Xeon).", "rev-vdW-DF2 force constants of an adsorbate by finite differences in our DFT code (129 atoms): 2,932 s on 16 vCPUs (Intel Xeon)."]}